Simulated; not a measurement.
{"formula": "C14H28CoN2O16P4", "space_group": "P-1", "property": "magnetic ground state among collinear orders", "method": {"name": "r²SCAN+rVV10", "program": "dft", "known_error": "On insulators without a U in our tests, it told rightly whether a magnet has a net moment or is an antiferromagnet in 124 of 135, missed measured ordered moments by 0.4 μB on average, and gave an order to 9 of 22 that really have none. Its competing phases and elements may have used any of our builds. Put on one zero, their energies agreed within 0.13 meV per atom in nine of ten, but about one magnetic run in fifty ended in another state."}, "notes": ["The moments are spins alone, and a site's is that within a sphere whose radius is about 0.4 of its atom's shortest bond.", "Without a U, the gap in r²SCAN+rVV10 of a compound with moments on an open d shell can be several times too narrow."], "caution": "Some of these results are doubtful; see the notes after them.", "values": {"magnetic_order": "ferromagnetic", "kind_of_order_is_decided_in_this_method": false, "net_moment_μB_per_formula_unit": 3.0, "magnetisation_T": 0.059, "site_moments_μB": {"Co": 2.61}, "list_of_orders": [{"order": "spins opposed in all of the Co–Co pairs at 7.35 Å, none at 7.40 Å and none at 11.54 Å", "energy_meV_per_magnetic_atom": -0.1}, {"order": "spins opposed in all of the Co–Co pairs at 7.35 Å, all at 7.40 Å and all at 11.54 Å", "energy_meV_per_magnetic_atom": -0.1}, {"order": "spins opposed in all of the Co–Co pairs at 7.35 Å, none at 7.40 Å and all at 11.54 Å", "energy_meV_per_magnetic_atom": -0.1}, {"order": "spins opposed in all of the Co–Co pairs at 7.35 Å, all at 7.40 Å and none at 11.54 Å", "energy_meV_per_magnetic_atom": -0.1}, {"order": "parallel spins", "energy_meV_per_magnetic_atom": 0}]}, "structure": {"cell": {"a": 7.397, "b": 7.347, "c": 11.54, "alpha": 96.83, "beta": 94.59, "gamma": 104.99}, "sites": [["N", "2i", 0.1916, 0.204, 0.7342], ["H", "2i", 0.0656, 0.7231, 0.6275], ["H", "2i", 0.0817, 0.5301, 0.1411], ["H", "2i", 0.1409, 0.6505, 0.3478], ["H", "2i", 0.0867, 0.0882, 0.7471], ["H", "2i", 0.1814, 0.8999, 0.3611], ["H", "2i", 0.1677, 0.3227, 0.7837], ["H", "2i", 0.2561, 0.796, 0.4796], ["H", "2i", 0.2374, 0.308, 0.289], ["H", "2i", 0.2463, 0.3557, 0.0453], ["H", "2i", 0.3172, 0.184, 0.7701], ["H", "2i", 0.3664, 0.2132, 0.0178], ["H", "2i", 0.444, 0.9039, 0.7793], ["H", "2i", 0.4938, 0.243, 0.6235], ["H", "2i", 0.5202, 0.2966, 0.4153], ["Co", "1a", 0, 0, 0], ["C", "2i", 0.0402, 0.2407, 0.5431], ["C", "2i", 0.0581, 0.2689, 0.4267], ["C", "2i", 0.1441, 0.7778, 0.4085], ["C", "2i", 0.201, 0.2307, 0.611], ["C", "2i", 0.2286, 0.2874, 0.3801], ["C", "2i", 0.3726, 0.2501, 0.5667], ["C", "2i", 0.3866, 0.2791, 0.4506], ["P", "2i", 0.2239, 0.7318, 0.861], ["P", "2i", 0.2948, 0.7868, 0.1154], ["O", "2i", 0.1055, 0.8694, 0.8626], ["O", "2i", 0.1181, 0.5242, 0.8428], ["O", "2i", 0.1375, 0.8801, 0.1195], ["O", "2i", 0.2238, 0.5712, 0.1311], ["O", "2i", 0.2429, 0.2328, 0.0011], ["O", "2i", 0.3614, 0.7791, 0.9845], ["O", "2i", 0.3711, 0.764, 0.7709], ["O", "2i", 0.4726, 0.8795, 0.1959]], "relaxed_in": "r²SCAN+rVV10", "starting_structure": "a measured one from the Crystallography Open Database"}, "ground_state": {"method": "r²SCAN+rVV10", "program": "dft", "energy_above_hull_meV_per_atom": 74}, "notes_on_the_results": {"notes": ["By their coarse meshes of k-points, the list's energies can be several meV off.", "The magnetic order is undecided, since the lowest states are too close to rank with confidence. One of them has opposed spins and no net moment, and the values are for another. The spins lie 7.3 Å or more apart and hardly couple, so they would be paramagnetic at all but the lowest temperatures.", "This is the lowest state found from nine collinear starts. The list's distances and energies, per Co, are from rougher runs with fewer k-points, on the structure relaxed from parallel spins. With the full k-points, and relaxed only where that promised a gain, the best other state lies within 0.1 meV per Co of it. The list leaves out further states, from 0.0 up.", "Other spin states of Co were relaxed from the one that is given, of a net 3 μB per Co, with any net moment held. They kept its symmetry, so another distortion could lower them. The state of 1 μB lies 728 meV per Co higher."]}}